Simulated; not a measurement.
{"series": "A surface atom takes a neighbour's end group (the atom's end groups: F₃; the atom's bonds to the solid: 1; the earlier steps: 1 × HF; the group that moves: F)", "what_changes": "the surface and its site", "about": "These values are gathered from the members' own records, and the series may have further members that aren't given here. A pair of members is compared in the methods that have both. The methods disagree on it if two put it in opposite orders, each by more than any stated margin, and it's otherwise too close to tell if one is within that margin. Signs are counted likewise. A percentage is null where the mean size is within the margin. Agreement between methods doesn't show that they're right.", "quantities": [{"quantity": "the largest rise on the whole way from the reactants to the products, any desorption included, in eV", "methods_and_checks": ["Plane-wave PAW DFT on slabs in VASP 6.6.1, with no zero-point terms. A learned potential proposed the structures, r²SCAN+rVV10 converged them, and any other method is a single point on those. Against seven measured activation energies of eliminations from silanes, halodisilanes and germanes in the gas, r²SCAN+rVV10 with zero-point terms was off by 0.18 eV on average (8%), and missed our mark on the changes between like reactions (0.28 eV off, or about 100% of their mean size). On those molecules ωB97M-V (7%) and CCSD(T) (5%) met our marks. Taking SiF₂, SiCl₂, GeCl₂ or GeBr₂ out of a whole dimer on a perfect (100) terrace needed about twice the energy that their measured desorption temperatures imply (2.1 eV or 93% more, for an assumed prefactor of 10¹⁴ per second), which missed our mark, so a real face probably loses them by another route. These checks, and any counts of repeated searches, are from calculations in our DFT code, another code. The quickest 26 of 28 steps that were searched afresh in both codes had the same sort of outcome, though in one a search found only a part of the path. Their r²SCAN+rVV10 barriers and other energies differed by a mean 0.018 eV (under 2%), and by at most 0.05 eV but for two reaction energies (0.13 and 0.28 eV), whose searches probably found different products. The other 2 weren't compared. RPBE has no dispersion term, so can put a state that dispersion binds, as it does a large adsorbed molecule, far too high. The methods' agreement is therefore also counted without it. A value “on a cluster” is a hybrid's on the slab, corrected to the named method on a cluster that is cut from it, and so isn't independent of that hybrid's."], "members": [{"member": "amorphous SiO₂ with 4.1 F per nm²; site 2; (*O)SiF₃", "note": "Its own record lists a doubt.", "r²SCAN+rVV10": 3.36, "CCSD(T) on a cluster": 3.34, "HSE06-D3(BJ)": 3.32, "rev-vdW-DF2": 2.99, "RPBE": 2.66, "ωB97M-V on a cluster": 3.34}, {"member": "α-quartz SiO₂(0001) with 9.7 F per nm²; site 1; (*O)SiF₃", "note": "Its own record lists a doubt.", "r²SCAN+rVV10": 3.0, "HSE06-D3(BJ)": 3.04, "rev-vdW-DF2": 2.84, "RPBE": 2.99, "ωB97M-V on a cluster": 2.98}], "agreement": {"margin": 0.03, "all methods but CCSD(T) on a cluster and RPBE and ωB97M-V on a cluster": {"on_each_member's_sign": {"agree": 2, "disagree": 0}, "on_each_pair's_order": {"agree": 1, "disagree": 0}}, "all methods": {"on_each_member's_sign": {"agree": 2, "disagree": 0}, "on_each_pair's_order": {"agree": 0, "disagree": 1}}, "HSE06-D3(BJ) against r²SCAN+rVV10": {"on_each_member's_sign": {"agree": 2, "disagree": 0}, "on_each_pair's_order": {"agree": 1, "disagree": 0}, "mean_difference": 0.0, "mean_absolute_difference_as_percent_of_the_mean_size": 1.3, "mean_absolute_difference_in_changes_between_members_as_percent_of_their_mean_size": 22.2}, "rev-vdW-DF2 against r²SCAN+rVV10": {"on_each_member's_sign": {"agree": 2, "disagree": 0}, "on_each_pair's_order": {"agree": 1, "disagree": 0}, "mean_difference": -0.265, "mean_absolute_difference_as_percent_of_the_mean_size": 8.3, "mean_absolute_difference_in_changes_between_members_as_percent_of_their_mean_size": 58.3}, "RPBE against r²SCAN+rVV10": {"on_each_member's_sign": {"agree": 2, "disagree": 0}, "on_each_pair's_order": {"agree": 0, "disagree": 1}, "mean_difference": -0.355, "mean_absolute_difference_as_percent_of_the_mean_size": 11.2, "mean_absolute_difference_in_changes_between_members_as_percent_of_their_mean_size": 191.7}, "ωB97M-V on a cluster against r²SCAN+rVV10": {"on_each_member's_sign": {"agree": 2, "disagree": 0}, "on_each_pair's_order": {"agree": 1, "disagree": 0}, "mean_difference": -0.02, "mean_absolute_difference_as_percent_of_the_mean_size": 0.6, "mean_absolute_difference_in_changes_between_members_as_percent_of_their_mean_size": 0.0}}}, {"quantity": "the reaction energy, in eV", "methods_and_checks": ["Plane-wave PAW DFT on slabs in VASP 6.6.1, with no zero-point terms. A learned potential proposed the structures, r²SCAN+rVV10 converged them, and any other method is a single point on those. Against seven measured activation energies of eliminations from silanes, halodisilanes and germanes in the gas, r²SCAN+rVV10 with zero-point terms was off by 0.18 eV on average (8%), and missed our mark on the changes between like reactions (0.28 eV off, or about 100% of their mean size). On those molecules ωB97M-V (7%) and CCSD(T) (5%) met our marks. Taking SiF₂, SiCl₂, GeCl₂ or GeBr₂ out of a whole dimer on a perfect (100) terrace needed about twice the energy that their measured desorption temperatures imply (2.1 eV or 93% more, for an assumed prefactor of 10¹⁴ per second), which missed our mark, so a real face probably loses them by another route. These checks, and any counts of repeated searches, are from calculations in our DFT code, another code. The quickest 26 of 28 steps that were searched afresh in both codes had the same sort of outcome, though in one a search found only a part of the path. Their r²SCAN+rVV10 barriers and other energies differed by a mean 0.018 eV (under 2%), and by at most 0.05 eV but for two reaction energies (0.13 and 0.28 eV), whose searches probably found different products. The other 2 weren't compared. RPBE has no dispersion term, so can put a state that dispersion binds, as it does a large adsorbed molecule, far too high. The methods' agreement is therefore also counted without it. A value “on a cluster” is a hybrid's on the slab, corrected to the named method on a cluster that is cut from it, and so isn't independent of that hybrid's."], "members": [{"member": "amorphous SiO₂ with 4.1 F per nm²; site 2; (*O)SiF₃", "note": "Its own record lists a doubt.", "r²SCAN+rVV10": 3.36, "CCSD(T) on a cluster": 3.34, "HSE06-D3(BJ)": 3.32, "rev-vdW-DF2": 2.99, "RPBE": 2.4, "ωB97M-V on a cluster": 3.34}, {"member": "α-quartz SiO₂(0001) with 9.7 F per nm²; site 1; (*O)SiF₃", "note": "Its own record lists a doubt. It's to the lowest product found, which is at another bond or site than the path. The path's own is +2.80 eV in r²SCAN+rVV10.", "r²SCAN+rVV10": 2.21, "HSE06-D3(BJ)": 2.09, "rev-vdW-DF2": 1.93, "RPBE": 1.12}], "agreement": {"margin": 0.03, "all methods but CCSD(T) on a cluster and RPBE and ωB97M-V on a cluster": {"on_each_member's_sign": {"agree": 2, "disagree": 0}, "on_each_pair's_order": {"agree": 1, "disagree": 0}}, "all methods": {"on_each_member's_sign": {"agree": 2, "disagree": 0}, "on_each_pair's_order": {"agree": 1, "disagree": 0}}, "HSE06-D3(BJ) against r²SCAN+rVV10": {"on_each_member's_sign": {"agree": 2, "disagree": 0}, "on_each_pair's_order": {"agree": 1, "disagree": 0}, "mean_difference": -0.08, "mean_absolute_difference_as_percent_of_the_mean_size": 2.9, "mean_absolute_difference_in_changes_between_members_as_percent_of_their_mean_size": 7.0}, "rev-vdW-DF2 against r²SCAN+rVV10": {"on_each_member's_sign": {"agree": 2, "disagree": 0}, "on_each_pair's_order": {"agree": 1, "disagree": 0}, "mean_difference": -0.325, "mean_absolute_difference_as_percent_of_the_mean_size": 11.7, "mean_absolute_difference_in_changes_between_members_as_percent_of_their_mean_size": 7.8}, "RPBE against r²SCAN+rVV10": {"on_each_member's_sign": {"agree": 2, "disagree": 0}, "on_each_pair's_order": {"agree": 1, "disagree": 0}, "mean_difference": -1.02, "mean_absolute_difference_as_percent_of_the_mean_size": 36.8, "mean_absolute_difference_in_changes_between_members_as_percent_of_their_mean_size": 11.3}}}]}